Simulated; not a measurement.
{"title": "Selective deposition: Mo(CO)₆ [hexacarbonylmolybdenum] on a layer of the inhibitor SiMe₂(NMe₂)₂ [bis(dimethylamino)dimethylsilane] on bare W(110)", "layer": {"each_molecule_binds_by": "SiMe₂(NMe₂)₂ → SiC₄H₁₂N* + C₂H₆N*", "molecules_in_the_full_cell": 2, "molecules_per_nm2": 1.3, "note": "The layer is taken as given here, whether or not it would form and last at a process's temperature."}, "notation": "A star marks what is bound to the surface, and an inhibitor's group is written as its formula in square brackets.", "series": [{"series": "Selective deposition: Mo(CO)₆ [hexacarbonylmolybdenum] on a layer of SiMe₂(NMe₂)₂ [bis(dimethylamino)dimethylsilane] on each surface", "what_changes": "the surface"}, {"series": "Selective deposition: each precursor on a layer of SiMe₂(NMe₂)₂ [bis(dimethylamino)dimethylsilane] on bare W(110)", "what_changes": "the precursor"}, {"series": "Selective deposition: Mo(CO)₆ [hexacarbonylmolybdenum] on a layer of each inhibitor on bare W(110)", "what_changes": "the inhibitor"}], "method": {"slab": "The slab was cut from the bulk crystal, with 4 atomic layers. The lowest 2 are held at the bulk's places. Its pattern was then repeated in a wider cell. Learned potentials proposed the layer's packing. For this record DFT relaxed all but the 42 held atoms of the slab's 138 (W₈₄Si₂C₁₂H₃₆N₄), in a periodic cell of 12.94 by 12.94 Å at 118° (1.48 nm²) that is 30 Å high. Those atoms and that height are the full layer's.", "dft": "Plane-wave PAW DFT, with a cutoff of 540 eV (around which the plane waves fade out), a 2×2 mesh of k-points shifted from Γ by 0.5 and 0.5 of a step, Gaussian smearing of 0.2 eV and a dipole correction. Each gas is one molecule in a box, at the same cutoff. Structures were converged on r²SCAN+rVV10's own forces, to 0.05 eV/Å, or at worst 0.1, unless a doubt says otherwise, by our optimiser, in which a learned potential only chooses the next point. Each energy is then a single point with a search for lower electronic states, magnetic ones included. The values in optB88-vdW and rev-vdW-DF2 are such single points on r²SCAN+rVV10's structures, and not those methods' own minima or saddles.", "search": "The structures were proposed by the potential PET-MAD (PET-MAD-S 1.6, learned from r²SCAN without spin), with D3(BJ) added. For binding, the whole precursor was dropped on the layer from up to 32 starts, and the lowest were briefly annealed with the layer. A reaction's own start counts as bound too, unless the potential's way in to it has a hump that would hinder it. A lower start behind such a hump is noted, or listed as a reaction if it binds by over 1.8 eV. Each search's energies count from the lowest, in DFT, of a few forms of the layer alone, among them any lower one that it had itself made. These reactions were searched, unless a note says otherwise: the sort that is fastest on the clean face and up to two others, at the roomiest places that the layer leaves, and the likeliest of a few sorts of attack on the inhibitor. For each, the precursor was lowered into the layer from up to 32 starts, held with its bonds half made, and annealed. The lowest structures were climbed to saddles, or scanned along those bonds. Where the top was low, the precursor was also drawn back out by stages, to look for a higher point on its way in. DFT then converged the best path's top and its products, but didn't follow the path between them. A saddle has a negative curvature in DFT along the reacting bonds, and may have soft unstable motions besides. Where none was reached, the top is a structure that springs held, without the springs' energy, which can lie above or below the true saddle. Where the way in has a top too, the values are for the one whose free energy at 500 K is estimated to be higher, and each rate takes whichever is higher by its own method and temperature. A second learned potential also annealed some of the best structures, and its structure is used where DFT found that clearly lower. A lower pose or path, or another reaction altogether, may exist.", "states": "All of these are r²SCAN+rVV10's, unless a key names another method. An atom's number is its place in the cell, and a bonded neighbour is any atom within about 1.3 times the sum of the covalent radii, which at a saddle can be a mere contact. Energies count from the surface before the step, with any arriving gas far away. The dipole is the whole cell's, and is positive where its positive end is on top. The room above a site is the mean distance to the inhibitors' nearest heavy atom from points 1.5, 3 and 4.5 Å above it, each counted up to 6 Å. Positions are those of the precursor and the atoms that hold it, with the vacuum along +z.", "rates": "Rates are by transition-state theory, from each named method's energies on r²SCAN+rVV10's structures, with a value for each temperature. The spread is the range of the methods' logarithms. rev-vdW-DF2 and optB88-vdW are close kin, so their agreement shows little. Gases are ideal, with their translation, rigid rotation, symmetry number and spin. Estimated vibrations come from a rule of ours, which turns a gas's rigid motions into soft vibrations and is fitted to calculated ones, so their prefactors are only typical ones. On 919 calculated states, most of them outside that fit, it misses the free energy's thermal part by 12% on average (about 13-fold in a rate at 280 °C), and by far more with bulky ligands, so it's shifted to match a like calculated state where there is one. For a bulky precursor that is bonded or reacting on an insulator's layer, that shift instead comes from fits of ours to how tightly its structure is held, made on about 4,000 calculated states. With each face left out in turn, they miss those states' thermal part by 5% on average (about threefold in a rate at 250 °C). They're less sure in the most crowded states, and at a top that is no saddle. On a conductor's layer the same fits are used, and are less sure, since they were made on insulators. They're corrected there by half of their mean miss on the clean face, for that precursor or else for others. Every site is taken to cover 0.2 nm², to match the calculated one, to ignore its neighbours and to trap each molecule that strikes it while it's empty. Desorption follows from that by detailed balance. “At once” marks a constant over kT/h, about 10¹³ s⁻¹, where this theory fails and no spread is given. A reaction's rate is how fast an unreacted site is converted for good, if that were its only reaction. A product can fall back until its by-product leaves, or until a further step uses it up, which is assumed to take a second. Only the time that a site spends unreacted is counted, unless a reaction's note says otherwise, so a rate can exceed that step's. A reaction with no barrier, whose product lies below the bound molecule, is taken straight from the gas, with no wait as that molecule, so its rate is an upper limit. The rate includes the wait for a molecule, so it can't exceed the collisions, and methods that all reach that limit may still differ on the barrier. Tunnelling, other conformers and a weakly bound molecule's free gliding are left out, so the spread isn't the whole error. These are single steps on an ideal face, and not rates of growth."}, "known_errors": ["This method's transition states missed our check against measurements: r²SCAN+rVV10 put 18 of 19, mostly of small molecules on silicon and metals, lower against the gas than experiments do, and was off by 0.38 eV on average (76% of their mean size, or 3.7 decades in a rate at 250 °C), and rev-vdW-DF2 by 0.30 eV (59%). A second check judged r²SCAN+rVV10's mean errors by pass marks that we fixed beforehand. Its measurements are mostly of small molecules, and its desorptions mostly of weakly bound ones, near 200 K. The 55 free-energy barriers to desorption from metals were 22% off, mostly too high, which passes, but is no better than guessing one value for all (rev-vdW-DF2 was 30% off, mostly too low, and misses). Without Au and Ag r²SCAN+rVV10's error is 32%, which would miss. The 31 on bare oxides and graphite were 18% off, which passes (rev-vdW-DF2 was 29% off, and misses). The 20 prefactors of desorption were 1.5 decades off, mostly too high, which only just passes, but is no better than guessing one value for all. The 16 free-energy barriers to a first reaction on metals were 26% off, mostly too low, which misses (rev-vdW-DF2 was 26% off, mostly too low, and misses). The 14 free-energy barriers to a layer's decomposition on metals were 51% off, mostly too high, which misses, and is no better than guessing one value for all (rev-vdW-DF2 was 50% off, and misses). The worst was four times too high, in a perfect layer that left its fragments no free site, and 3 more layers gave no value. The 10 chances that a precursor reacts at a collision were 4.2 decades off, too high in 8, which misses, and is no better than guessing one value for all (rev-vdW-DF2 was 4.0 decades off, too high in 8, and misses). About half of those references are our estimates from the dose that saturates a face, whereas the calculation is for its best site. The 12 chances that H₂ or CH₄ reacts at a collision with a metal were 1.6 decades off, too high in 12, which passes (rev-vdW-DF2 was 1.0 decades off, too high in 10, and passes). The 43 full layers' densities were 27% off, which misses. On metals the outcome was right for 42 of 43 molecules that react on heating, and 18 of 27 that leave whole, which misses. Another 5 of its slowest cases hadn't ended. No rate was checked for a precursor of Mo, Ru or Hf, on a native oxide, or for any precursor on a layer.", "The layer is one packing in a small periodic cell, on an ideal slab, and a missing molecule repeats in every cell. A real layer has a range of gaps, and boundaries and dirt, and can spread aside to make room. A co-reactant can also change it, as by hydrolysing a silane's remaining ligands. So these numbers don't say whether a real film grows. No barrier in a layer has been checked against a measurement.", "Forty cases on layers were searched again, from another seed and with twice the effort. In r²SCAN+rVV10, 76 bound states moved by 0.06 eV on average (5% of the binding), and three were lower by 0.2 to 0.9 eV. 126 reactions' tops moved by 0.15 eV (13% of their mean distance from the gas's level): 12 were lower by 0.2 to 1.3 eV, and 14 higher by 0.2 to 1.0. So the fastest rate at 250 °C moved over a hundredfold on 17 of 75 faces. Both searches share their potentials and their rules for sites, and can miss the same path.", "Outside the rates, energies are electronic ones, extrapolated to no smearing, with no zero-point, thermal or entropy terms and no spin–orbit coupling. They hold for this slab and coverage, and the slab's size wasn't varied for this case.", "These are calculated steps on ideal slabs, and no forecast of whether or where a film grows, even where the methods agree. A rule that we built on such steps called 22 of 50 published cases of selective deposition rightly (44%), where always saying “no selectivity” gets 25."], "on_the_full_layer": {"the_layer_alone": {"room_above_the_roomiest_site_Å": 2.9, "work_function_eV": 3.09, "dipole_e_Å": 1.61}, "binding": {"value": {"quantity": "adsorption energy of the whole precursor, which is negative where it binds", "eV": {"r²SCAN+rVV10": -0.46, "optB88-vdW": -0.55, "rev-vdW-DF2": -0.35}, "agreement": "The slab's 3 methods with dispersion agree on the sign, and span 0.20 eV, or 43% of r²SCAN+rVV10's value."}, "held_by": "no bond or hydrogen bond, going by distances", "shortest_distances_Å": {"its O to an inhibitor's H": 2.59}, "height_of_its_Mo_above_the_undisturbed_layer's_highest_heavy_atom_Å": 3.2, "bader_charge_of_the_bound_molecule_e": -0.04, "notes_on_the_results": {"doubts": ["The whole precursor binds more strongly once it has entered between the inhibitors, which is listed as a reaction."]}}, "reactions": [{"sort": "scission of its Mo–CO bond", "equation": "Mo(CO)₆ → Mo(CO)₅* + CO*"}, {"sort": "the whole precursor's entry between the inhibitors, to bind there", "equation": "Mo(CO)₆ → Mo(CO)₆*, between the inhibitors"}], "not_searched": ["No attack on the inhibitor was searched, since none of the usual sorts suits it and this precursor."], "rates": {"celsius": [150, 250, 350], "gas_pressure_Pa": 10, "log10_collisions_with_a_site_per_second": [4.2, 4.2, 4.1], "the_whole_molecule": {"vibrations": "estimated", "entropy_of_adsorption_J_per_mol_K_at_250_C_and_1_bar": -162, "desorption": {"log10_rate_constant_per_second": {"r²SCAN+rVV10": [12.3, "at once", "at once"], "rev-vdW-DF2": ["at once", "at once", "at once"], "optB88-vdW": [11.2, 12.2, 12.9]}}, "log10_share_of_sites_taken_if_it_did_not_react": {"r²SCAN+rVV10": [-8.1, -9.0, -9.5], "rev-vdW-DF2": [-9.3, -10.0, -10.4], "optB88-vdW": [-7.0, -8.1, -8.8], "spread": [2.3, 1.9, 1.6]}}, "reactions": [{"equation": "Mo(CO)₆ → Mo(CO)₅* + CO*"}, {"equation": "Mo(CO)₆ → Mo(CO)₆*, between the inhibitors"}]}}, "on_the_layer_with_one_molecule_missing": {"the_layer_alone": {"room_above_the_roomiest_site_Å": 4.9, "work_function_eV": 3.68, "dipole_e_Å": 1.12}, "binding": {"doubts": ["Some of these results are doubtful; see the notes after them."], "value": {"quantity": "adsorption energy of the whole precursor, which is negative where it binds", "eV": {"r²SCAN+rVV10": -5.24, "optB88-vdW": -4.32, "rev-vdW-DF2": -4.55}, "agreement": "The slab's 3 methods with dispersion agree on the sign, and span 0.92 eV, or 18% of r²SCAN+rVV10's value."}, "held_by": "bonding of its C to the face's W, bonding of its O to the face's W and bonding of its Mo to the face's W", "shortest_distances_Å": {"its C to the face's W": 2.06}, "height_of_its_Mo_above_the_undisturbed_layer's_highest_heavy_atom_Å": -1.0, "bader_charge_of_the_bound_molecule_e": -3.35, "notes_on_the_results": {"doubts": ["It counts as whole here, but has taken so much charge from the surface that it has all but reacted."]}}, "reactions": [{"sort": "scission of its Mo–CO bond", "equation": "Mo(CO)₆ → Mo(CO)₅* + CO*"}, {"sort": "the reaction of a pose as DFT relaxed it", "equation": "Mo(CO)₆ → its products* (Mo–C parted)", "outcome": "A pose that the learned potential had reached from the gas, with springs keeping the precursor whole, reacted as DFT relaxed it. No barrier before that pose was searched for.", "values": [{"quantity": "reaction energy with all the products on the surface, from the layer and the gas apart", "eV": {"r²SCAN+rVV10": -6.03, "optB88-vdW": -5.01, "rev-vdW-DF2": -5.23}, "agreement": "The slab's 3 methods with dispersion agree on the sign, and span 1.02 eV, or 17% of r²SCAN+rVV10's value."}], "states": [{"state": "the products on the surface", "energy_eV": -6.03, "height_of_its_Mo_above_the_undisturbed_layer's_highest_heavy_atom_Å": -1.3, "bonded_neighbours_Å": {"Mo112": "C113 1.99, C121 2.02, C119 2.02, C115 2.21, C117 2.33, W81 2.82, W84 2.84, W64 2.99, W80 3.41"}, "bader_charges_e": {"Mo112": 1.16}, "work_function_eV": 4.32, "dipole_e_Å": 0.6}], "positions_Å": {"the products on the surface": "W64 2.32 3.87 12.67; W68 5.01 2.20 12.71; W79 0.16 -2.80 12.63; W80 0.03 -0.01 12.78; W81 -0.22 2.71 12.68; W82 -0.41 5.48 12.73; W83 2.73 -1.67 12.71; W84 2.54 1.09 12.66; Mo112 1.35 2.24 14.97; C113 2.31 3.44 16.24; O114 2.92 4.14 16.90; C115 3.45 1.94 14.35; O116 4.60 2.11 14.84; C117 0.96 4.36 14.11; O118 0.27 5.33 14.68; C119 1.43 0.76 16.35; O120 1.44 0.00 17.21; C121 -0.42 2.76 15.79; O122 -1.36 3.11 16.34; C123 1.08 -1.04 14.10; O124 1.87 -1.73 14.79"}}], "not_searched": ["No further reaction was searched, since in the learned potential the precursor reacts freely with the face itself."], "note_on_the_rates": "The bound precursor hardly leaves at these temperatures, so its metal is taken up however slowly it then reacts.", "rates": {"celsius": [150, 250, 350], "gas_pressure_Pa": 10, "log10_collisions_with_a_site_per_second": [4.2, 4.2, 4.1], "the_whole_molecule": {"vibrations": "estimated", "entropy_of_adsorption_J_per_mol_K_at_250_C_and_1_bar": -231, "desorption": {"log10_prefactor_per_second_at_250_C": 20.0, "arrhenius_activation_energy_eV_at_250_C": {"r²SCAN+rVV10": 5.19, "rev-vdW-DF2": 4.5, "optB88-vdW": 4.27}, "log10_rate_constant_per_second": {"r²SCAN+rVV10": [-41.8, -30.0, -22.0], "rev-vdW-DF2": [-33.6, -23.3, -16.4], "optB88-vdW": [-30.8, -21.1, -14.5], "spread": [11.0, 8.9, 7.5]}}, "log10_share_of_sites_taken_if_it_did_not_react": {"r²SCAN+rVV10": [0.0, 0.0, 0.0], "rev-vdW-DF2": [0.0, 0.0, 0.0], "optB88-vdW": [0.0, 0.0, 0.0], "spread": [0.0, 0.0, 0.0]}}, "reactions": [{"equation": "Mo(CO)₆ → Mo(CO)₅* + CO*"}, {"equation": "Mo(CO)₆ → its products* (Mo–C parted)", "note": "No barrier was found on the path to its product, so its rate is an upper limit.", "vibrations": "estimated", "log10_chance_that_a_colliding_molecule_reacts_before_it_leaves": {"r²SCAN+rVV10": [0.0, 0.0, 0.0], "rev-vdW-DF2": [0.0, 0.0, 0.0], "optB88-vdW": [0.0, 0.0, 0.0], "spread": [0.0, 0.0, 0.0]}, "log10_rate_per_site_per_second_if_it_were_the_only_reaction": {"r²SCAN+rVV10": [4.2, 4.2, 4.1], "rev-vdW-DF2": [4.2, 4.2, 4.1], "optB88-vdW": [4.2, 4.2, 4.1], "spread": [0.0, 0.0, 0.0]}}]}}, "run_times": ["annealing of the layer with the learned potential PET-MAD and D3(BJ), 2 runs (111 to 138 atoms): 245 to 352 s each on 16 vCPUs (AMD EPYC).", "search for the precursor's poses on the layer with the learned potential PET-MAD and D3(BJ), 2 runs (124 to 151 atoms): 836 to 956 s each on 16 vCPUs (AMD EPYC).", "search for the precursor's reaction in the layer with the learned potential PET-MAD and D3(BJ), 2 runs (124 to 151 atoms): 3,263 to 4,571 s each on 16 vCPUs (AMD EPYC).", "r²SCAN+rVV10 relaxation of a molecule in the DFT code, with the learned potential PET-MAD choosing the steps (13 atoms): 85 s on 8 vCPUs (AMD EPYC).", "r²SCAN+rVV10 single point of a molecule in the DFT code, with a search for lower electronic states (13 atoms): 46 s on 8 vCPUs (AMD EPYC).", "r²SCAN+rVV10 relaxation, with the learned potential PET-MAD choosing the steps, 13 runs (111 to 151 atoms): 84 to 1,021 s each on 16 vCPUs (AMD EPYC, Intel Xeon).", "anneals by molecular dynamics, and relaxations with a learned potential, and not DFT, 4 runs (124 to 151 atoms): 114 to 181 s each on one shared H100.", "r²SCAN+rVV10 single point, with a search for lower electronic states, 11 runs (111 to 151 atoms): 930 to 2,622 s each on 16 vCPUs (AMD EPYC, Intel Xeon).", "r²SCAN+rVV10 held relaxation, with the learned potential PET-MAD choosing the steps, 2 runs (151 atoms): 312 to 817 s each on 16 vCPUs (AMD EPYC).", "r²SCAN+rVV10 search for a saddle in the DFT code, with the learned potential PET-MAD choosing the steps, 3 runs (124 to 151 atoms): 540 to 1,563 s each on 16 vCPUs (AMD EPYC, Intel Xeon).", "rev-vdW-DF2 single point, with a search for lower electronic states, 11 runs (111 to 151 atoms): 494 to 2,952 s each on 16 vCPUs (AMD EPYC, Intel Xeon).", "optB88-vdW single point, with a search for lower electronic states, 11 runs (111 to 151 atoms): 474 to 1,736 s each on 16 vCPUs (AMD EPYC, Intel Xeon).", "rev-vdW-DF2 single point of a molecule in the DFT code, with a search for lower electronic states (13 atoms): 25 s on 8 vCPUs (AMD EPYC).", "optB88-vdW single point of a molecule in the DFT code, with a search for lower electronic states (13 atoms): 25 s on 8 vCPUs (AMD EPYC)."]}